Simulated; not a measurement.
{"series": "Scattering at the faces of NiAl (CsCl type), with a thin quenched layer of SiOCH", "what_changes": "the face", "about": "These values are gathered from the members' own records, and the series may have further members that aren't given here. A pair of members is compared in the methods that have both. The methods disagree on it if two put it in opposite orders, each by more than any stated margin, and it's otherwise too close to tell if one is within that margin. Signs are counted likewise. A percentage is null where the mean size is within the margin. Agreement between methods doesn't show that they're right.", "quantities": [{"quantity": "drift_lost", "methods_and_checks": ["Plane-wave PAW DFT in the DFT code gave the probabilities with which the face reflects each Bloch state at the Fermi level of a half-infinite crystal into each other one. Boltzmann's equation then gave what that costs a current along the face, with the crystal's own band velocities and one mean free path for all states. Nothing is fitted. Structures were relaxed in r²SCAN (with rVV10 under a sheet), in cells about 1 nm wide, but for steps and ordered layers. A learned potential first relaxed any defects and roughness, and annealed or melted any cover that was laid at random, which may have ordered. All methods share those structures. Faces and their endings were chosen by their geometry, and not by their energies. drift_lost is 0 for a face that keeps every electron's velocity along it, and 1 for a diffuse one, and it passes 1 where electrons are turned back. One minus it is the specularity that gives a thick film the same resistivity under Fuchs' boundary condition on this crystal's own Fermi surface. That isn't the one that the free-electron formula would fit, nor the share that keeps its wavevector. The added resistivity times the thickness is for one such face on a film that is much thicker than the mean free path, and doesn't depend on that path. Both are means over the current's directions in the face, unless one is named. A point defect's cross-section is the rise in drift_lost over the flat bare face's, times the area for each defect. The atoms are frozen. Left out are roughness on scales beyond the cell, any conduction by surface states or by a covering layer itself, collisions while an electron lingers at the face, and a thin film's own quantised bands. This method missed its lab check. The main method differed from 14 measured rises in resistivity of thin single-crystal films, of 6 elemental metals, by a factor of 1.8 on average (all too low), with a guessed roughness or cover and the other face diffuse. In the one magnet it was over fourfold too low. It differed from 12 measured effects of covering or roughening a face by a factor of 2.0 on average, and on differences between one metal's covers did hardly better than predicting none. Nearly all of those measurements are from one laboratory. No compound has a firm check. Earlier calculations of scattering at faces missed too. For adsorbates in eight small cells, a cutoff of 570 eV, a thicker slab and a denser self-consistent mesh each moved drift_lost by at most 1.5%, four times the summed k-points by at most 3% (but one bare face's by 7%), and a deeper and finer relaxation by at most 6%. Cells 1.5 times as wide moved it by at most 3% for four rough faces and by +13% for an oxidised one, and raised four lone adsorbates' cross-sections by 0 to 23%. A smearing of 0.2 eV can itself change a face's reflections. Quantum wave packets, in tight-binding models fitted to DFT, were run on wide unrelaxed films 4 to 10 nm thick, with a lifetime of 15 fs. Their rise over the bulk's resistivity was the following multiple of this model's for the same finite film: 1.07 to 1.4 for rough Cu(111) and Cu(100), 1.4 to 1.6 for rough Rh(111), 1.6 to 2.4 for rough Mo(100), 0.8 to 0.9 for flat Cu(111), 1.2 to 1.3 for flat Rh(111), and 1.6 to 1.9 for flat Mo(100). On flat Cu(100) they gave a rise of 2 to 4%, where this model gives under 0.5%."], "members": [{"member": "NiAl(100), ending in Al"}, {"member": "NiAl(110)", "r²SCAN": 0.897, "PBEsol": 0.887, "LAK": 0.893}]}, {"quantity": "one face's added resistivity times the film's thickness, in µΩ cm nm", "methods_and_checks": ["Plane-wave PAW DFT in the DFT code gave the probabilities with which the face reflects each Bloch state at the Fermi level of a half-infinite crystal into each other one. Boltzmann's equation then gave what that costs a current along the face, with the crystal's own band velocities and one mean free path for all states. Nothing is fitted. Structures were relaxed in r²SCAN (with rVV10 under a sheet), in cells about 1 nm wide, but for steps and ordered layers. A learned potential first relaxed any defects and roughness, and annealed or melted any cover that was laid at random, which may have ordered. All methods share those structures. Faces and their endings were chosen by their geometry, and not by their energies. drift_lost is 0 for a face that keeps every electron's velocity along it, and 1 for a diffuse one, and it passes 1 where electrons are turned back. One minus it is the specularity that gives a thick film the same resistivity under Fuchs' boundary condition on this crystal's own Fermi surface. That isn't the one that the free-electron formula would fit, nor the share that keeps its wavevector. The added resistivity times the thickness is for one such face on a film that is much thicker than the mean free path, and doesn't depend on that path. Both are means over the current's directions in the face, unless one is named. A point defect's cross-section is the rise in drift_lost over the flat bare face's, times the area for each defect. The atoms are frozen. Left out are roughness on scales beyond the cell, any conduction by surface states or by a covering layer itself, collisions while an electron lingers at the face, and a thin film's own quantised bands. This method missed its lab check. The main method differed from 14 measured rises in resistivity of thin single-crystal films, of 6 elemental metals, by a factor of 1.8 on average (all too low), with a guessed roughness or cover and the other face diffuse. In the one magnet it was over fourfold too low. It differed from 12 measured effects of covering or roughening a face by a factor of 2.0 on average, and on differences between one metal's covers did hardly better than predicting none. Nearly all of those measurements are from one laboratory. No compound has a firm check. Earlier calculations of scattering at faces missed too. For adsorbates in eight small cells, a cutoff of 570 eV, a thicker slab and a denser self-consistent mesh each moved drift_lost by at most 1.5%, four times the summed k-points by at most 3% (but one bare face's by 7%), and a deeper and finer relaxation by at most 6%. Cells 1.5 times as wide moved it by at most 3% for four rough faces and by +13% for an oxidised one, and raised four lone adsorbates' cross-sections by 0 to 23%. A smearing of 0.2 eV can itself change a face's reflections. Quantum wave packets, in tight-binding models fitted to DFT, were run on wide unrelaxed films 4 to 10 nm thick, with a lifetime of 15 fs. Their rise over the bulk's resistivity was the following multiple of this model's for the same finite film: 1.07 to 1.4 for rough Cu(111) and Cu(100), 1.4 to 1.6 for rough Rh(111), 1.6 to 2.4 for rough Mo(100), 0.8 to 0.9 for flat Cu(111), 1.2 to 1.3 for flat Rh(111), and 1.6 to 1.9 for flat Mo(100). On flat Cu(100) they gave a rise of 2 to 4%, where this model gives under 0.5%."], "members": [{"member": "NiAl(100), ending in Al"}, {"member": "NiAl(110)", "r²SCAN": 12.42, "PBEsol": 12.21, "LAK": 12.43}]}]}